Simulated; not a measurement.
{"formula": "Ag2MnSnCl6", "space_group": "R-3", "property": "electric field gradients and quadrupole couplings", "method": {"name": "r²SCAN+U+rVV10 (U = 1.7 eV on Mn)", "program": "dft", "known_error": "In our tests on 74 crystals, none a known magnet or with a U, 83 quadrupole couplings lay typically 10% from the measured ones, but small ones can be far off, and in four salts with nearly degenerate d orbitals Fe's Mössbauer splittings were mostly 1.6 to 3 times too large."}, "notes": ["The gradients are for atoms at rest. Vzz is the tensor's principal value of largest size. A coupling is the size of eQVzz/h, for the isotope's tabulated quadrupole moment Q (Stone, IAEA, INDC(NDS)-0833, 2021).", "Spin–orbit coupling is left out, which can move the gradients at and beside Sn. In our tests it moved some heavy elements' by next to nothing, and Bi's in Bi₂Se₃ by over half.", "The gradients are those of the magnetic state, whose order, uneven filling of the orbitals or slight distortion can give a site a gradient or an asymmetry that the structure's symmetry forbids. Where it makes a site's atoms differ, the largest is given. An NQR line leaves out the hyperfine field of that order, which would split it.", "The remaining notes are on the crystal's structure and ground state.", "In our tests on five chlorides and bromides, the gap in r²SCAN with a U was up to 1.5 eV too narrow.", "r²SCAN+U+rVV10 can choose the wrong magnetic order, or give one to a crystal that really has none."], "caution": "Some of these results are doubtful; see the notes after them.", "values": {"sites": {"Ag": {"Vzz_1e21_V_per_m2": 3.82, "asymmetry": 0.0}, "Mn": {"Vzz_1e21_V_per_m2": -0.07, "asymmetry": 0.03, "isotope": "55Mn", "quadrupole_coupling_size_MHz": 0.561, "highest_NQR_line_MHz": 0.168}, "Sn": {"Vzz_1e21_V_per_m2": -1.6, "asymmetry": 0.04}, "Cl": {"Vzz_1e21_V_per_m2": 5.84, "asymmetry": 0.88, "Vzz_axis": "towards a neighbouring Sn", "isotope": "35Cl", "quadrupole_coupling_size_MHz": 11.5, "highest_NQR_line_MHz": 6.47}}}, "structure": {"cell": {"a": 6.728, "c": 19.02}, "sites": [["Ag", "6c", 0, 0, 0.3138], ["Mn", "3a", 0, 0, 0], ["Sn", "3b", 0, 0, 0.5], ["Cl", "18f", 0.0152, 0.3164, 0.0768]], "relaxed_in": "r²SCAN+U+rVV10 (U = 1.7 eV on Mn)", "starting_structure": "a calculated one from the Alexandria database"}, "ground_state": {"method": "r²SCAN+U+rVV10", "program": "dft", "energy_above_hull_meV_per_atom": 45, "magnetic_order": "antiferromagnetic"}, "notes_on_the_results": {"notes": ["By Löwdin's projections, Cl's p orbital along the axis of Vzz holds 1.77 electrons, and the two across it 1.90 each on average. These counts move charge from anions to cations, so they compare only between sites with like neighbours, and to about 0.03 electron. In our tests an imbalance of under 0.2 electron followed the gradient poorly.", "Where the asymmetry is near 1, Vzz's sign and axis say little.", "The remaining notes are on the crystal's structure and ground state.", "The crystal's relaxation moved far from the starting structure.", "The crystal's relaxation began in space group R3 with 10 atoms in the primitive cell, and ended within 0.03 Å of the higher symmetry of space group R-3."]}, "run_times": {"this_property": ["r²SCAN+U+rVV10 single point with electric field gradients (20 atoms, 100 k-points, spin-polarised): 1.8 min on 16 vCPUs (AMD EPYC).", "r²SCAN+U+rVV10 single point (20 atoms, 100 k-points, spin-polarised): 3.2 min on 16 vCPUs (Intel Xeon).", "Together these used 80 vCPU-minutes."]}}